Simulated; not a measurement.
{"step": "MoO2Br2* + Si* → MoO2Br* + SiBr*", "covered_by": "Si*, 12 in the cell, or 10.7 a nm²", "face": "Mo(110)", "about": "Part of a network of reactions for the thermal atomic layer deposition of Mo on itself. The slab was cut from the crystal at rev-vdW-DF2's lattice (a = 3.149 Å), and is 6.7 Å thick, with its lowest 50% of atoms held. In rev-vdW-DF2's tests of this slab with Cl, CO and an adatom, a finer k-mesh than the energies' moved an energy of adsorption by up to 0.03 eV (1.5%), a wider cell (where the site was the same) by 0.02 eV (0.8%), and more held layers by 0.02 eV (0.9%), where the percentages are of those energies' mean size. ", "method": "Plane-wave PAW DFT in our DFT code. rev-vdW-DF2 made the structures and vibrations, from starts that learned potentials proposed, and r²SCAN+rVV10, optB88-vdW and RPBE are single points on those structures. optB88-vdW is close kin to rev-vdW-DF2, so their agreement shows little. RPBE has no dispersion, so it binds large fragments too weakly, to the slab and to each other. A star marks what is adsorbed. Energies are electronic, with no zero-point energy unless they say so. PET-MAD ran with D3 dispersion. The slab is Mo64, with its lowest 32 atoms held, in a cell of 1.12 nm² by 25 Å, with a dipole correction. Its k-mesh is 2×2 shifted for structures and 3×3 for energies, which are extrapolated from a Gaussian smearing of 0.2 eV. Each energy had a search for lower electronic states. rev-vdW-DF2's also tested for a magnet, and the other methods have spin only where it found one. In a bond or a structure the slab's atoms are marked (s) and the layer's (l), and z is from the slab's highest atom under the layer alone. Atoms count as bonded within 1.22 times the sum of their covalent radii plus 0.1 Å, and hollows of different stacking aren't told apart. Wavenumbers are with the slab held still, so by the reduced mass the stretch of a bond to one of its atoms is too low, by up to about half where that atom is much the lighter. The layer is held still too, so the stretch of a heavy atom's bond to one of its light atoms can be several times too low. The layer serves as the surface. Its atoms stay near their places in the lowest arrangement found in which all touch the slab, and none of the slab's moves by over about 1.8 Å. Each energy is taken against that layer alone. Whatever the equation names is added to the whole layer. Whether such a layer would form, or last at a process's temperature, isn't tested here. Each reactant and product is at its lowest found, in a cell of its own with the whole layer.", "the_layer_alone_in_rev-vdW-DF2": {"copies_by_their_bonds": {"Si to 4 Mo": 8, "Si to 3 Mo": 4}, "contacts_of_bonding_length_between_copies": {"Si–Si": 12}}, "search": "The learned potential PET-MAD began 18 scans and 40 guesses with the bonds half made, and refined the lowest. Another search began from a low pose of MoO2Br2* that DFT had relaxed. DFT tried only the lowest few paths, and a lower one may exist. Moves between sites are taken to be faster than the step.", "known_errors": ["Against 15 barriers of small molecules on Ru, Rh, Ir and NiAl, derived from measurements (three are those of functionals that match molecular beams, one of them RPBE), the mean absolute error was 0.41 eV (46% of the mean size) in rev-vdW-DF2, 0.50 (55%) in r²SCAN+rVV10, 0.35 (39%) in optB88-vdW and 0.16 (18%) in RPBE. On average rev-vdW-DF2 put the 7 from the gas 0.56 eV (77%) too low, the 5 splittings on the surface 0.29 eV (31%) too low and the 3 recombinations 0.28 eV (22%) too high. In rev-vdW-DF2, 29 differences between them of over 0.2 eV (0.87 on average) were 58% off, and 86% had the right sign. So rev-vdW-DF2 missed our pass mark (0.2 eV and 25%, with differences under 50% off and 85% right in sign). RPBE met it. Trends between faces are barely tested. No measured case had a halogen, a precursor or a large ligand, or was on Mo or a silicide.", "In all 26 whole reactions that were checked against tabulated enthalpies (of metal halides, carbonyls and RuO₄), all four methods put the way from the gaseous precursor to the film too far uphill, by a mean 1.6 to 1.9 eV a molecule (47% to 57% of the mean size). Their spread doesn't show this error, and how it's shared among the steps is unknown.", "That check is of clean faces. Among spectators only two values were checked, water's binding among O on Ru and CO's barrier to burning among O on Rh (with 0.44 of a layer, against the measured 0.5), and the mean absolute error was 0.18 eV (20% of the mean size) in rev-vdW-DF2, 0.33 (37%) in r²SCAN+rVV10, 0.18 (21%) in optB88-vdW and 0.27 (30%) in RPBE. These are too few for a pass.", "A lower arrangement may exist. A fragment that is no step's reactant has seldom had such a start.", "Of 161 random states and tops on covered faces, a search twice as long from another seed found one lower by over 0.1 eV for 29 (18%), by 1.12 eV at most, and only a higher one for 25. It found one for 1 of the 2 that had none.", "In 14 random cases with no spin in the narrower cells, VASP's r²SCAN+rVV10 gave the saddles' heights over their two ends within 0.008 eV of this program's on average (1.0% of their mean size), and 0.04 eV at worst."], "outcome": "On the lowest proposed path DFT couldn't converge this step's saddle, so the barrier is only an estimate, which may be too high or too low. The top is no stationary point: DFT relaxed it with its reacting coordinates held where PET-MAD's path was highest, and with springs on any other bond within the adsorbate that was about to part. ", "top_above_the_reactants_eV": {"clean": {"rev-vdW-DF2": 1.2, "r²SCAN+rVV10": 1.26, "optB88-vdW": 1.16, "RPBE": 0.87}}, "in_rev-vdW-DF2": {"apart": {"MoO2Br2*": "Mo to 3 Mo and 3 Si; Br to 1 Si; O to 1 Mo and 1 Si; O to 1 Si", "Si*": "Si to 3 Mo and 2 Si"}, "at_the_top": {"bonds_to_the_slab_Å": {"Mo1–Si(l)": [2.49, 2.66, 2.73], "Mo1–Mo(s)": [2.69, 2.74, 3.23], "Br2–Si(l)": [2.33], "O4–Si(l)": [1.67], "O5–Mo(s)": [2.06, 2.07, 2.08], "Si6–Si(l)": [2.36, 2.59, 2.7], "Si6–Mo(s)": [2.55, 2.59, 2.79]}, "own_bonds_Å": {"Mo1–Br3": 2.56, "Mo1–O4": 1.95, "Mo1–O5": 2.1, "Br2–Si6": 2.8}, "bader_charge_e": -2.43, "bader_charges_e": {"Mo1": 1.04, "Br2": -0.52, "Br3": -0.45, "O4": -1.33, "O5": -1.13, "Si6": -0.04}, "work_function_eV": {"the_layer_alone": 5.19, "with_it": 5.36}, "wavenumbers_cm-1": "35 54 59 98 112 144 150 167 177 206 223 254 320 418 450 466 571 643", "structure_Å": "Mo1 0.00 0.00 2.24; Br2 0.03 -3.16 4.02; Br3 -1.58 -0.17 4.25; O4 1.64 -0.16 3.28; O5 -1.77 0.48 1.22; Si6 0.26 -5.04 1.96; Mo(s) -2.12 -1.27 0.16; Mo(s) 0.69 -1.26 -0.10; Mo(s) -0.38 1.27 -0.10; Si(l) 2.65 -0.01 1.95; Si(l) 0.31 2.71 2.01; Si(l) -0.42 -2.43 1.86; Mo(s) -3.16 1.38 -0.01; Mo(s) -0.43 -6.43 -0.12; Mo(s) -1.23 -3.82 -0.07; Mo(s) 1.50 -3.84 0.07; Si(l) -2.33 -4.99 1.92; Si(l) 0.65 -7.36 2.19"}}, "notes": ["The equation's Si* is a further atom on the whole layer, which is often bound more weakly than the layer's own, and its coverage isn't the layer's. Handing the same piece to the layer's own atoms is another step, the plain splitting."], "doubts": ["Some of these results are doubtful; see the notes after them."], "notes_on_the_results": {"doubts": ["In rev-vdW-DF2 1 of 5 starts of MoO2Br2* didn't stay as they were. The lowest of those became MoO2Br* + Br*, 0.07 eV below the given state, which may be short-lived.", "On PET-MAD 97 of 112 starts of MoO2Br2* on the clean face broke up, so it may split as it lands. Its state is only the lowest that stayed whole.", "In rev-vdW-DF2 1 of 5 starts of Si* didn't stay as they were. The lowest of those moved an atom of the surface by 1.9 Å, 0.33 eV above the given state.", "The top moves an atom of the slab or the layer by 1.28 Å, so it doesn't simply lie on the face as that was cut."]}, "run_times": ["a search for a fragment's layers with the learned potential PET-MAD (89 atoms): 1,412 s on 16 vCPUs (AMD EPYC).", "anneals by molecular dynamics, and relaxations with a learned potential, and not DFT (76 atoms): 113 s on one shared H100.", "relaxations with a learned potential, and not DFT (76 atoms): 1 s on one shared H100.", "rev-vdW-DF2 relaxation of a slab in our DFT code, 5 runs (76 atoms): 47 to 98 s each on 16 vCPUs (AMD EPYC).", "rev-vdW-DF2 single point on a slab in our DFT code, with a search for lower electronic states, 4 runs (76 to 82 atoms): 22 to 436 s each on 16 vCPUs (AMD EPYC, Intel Xeon).", "a search for a fragment's poses with the learned potential PET-MAD (81 atoms): 762 s on 16 vCPUs (AMD EPYC).", "a search for a step's saddles with the learned potential PET-MAD, 2 runs (82 atoms): 1,734 to 2,741 s each on 16 vCPUs (Intel Xeon).", "rev-vdW-DF2 search for a saddle and its ends in our DFT code, with the learned potential PET-MAD choosing the steps, 2 runs (82 atoms): 3,857 to 5,448 s each on 16 vCPUs (AMD EPYC, Intel Xeon).", "r²SCAN+rVV10 single point on a slab in our DFT code, with a search for lower electronic states, 2 runs (76 to 82 atoms): 166 to 389 s each on 16 vCPUs (AMD EPYC, Intel Xeon).", "optB88-vdW single point on a slab in our DFT code, with a search for lower electronic states, 2 runs (76 to 82 atoms): 41 to 69 s each on 16 vCPUs (AMD EPYC).", "RPBE single point on a slab in our DFT code, with a search for lower electronic states, 2 runs (76 to 82 atoms): 73 to 100 s each on 16 vCPUs (Intel Xeon).", "rev-vdW-DF2 relaxation of a held top in our DFT code, with the learned potential PET-MAD choosing the steps (82 atoms): 125 s on 16 vCPUs (AMD EPYC).", "rev-vdW-DF2 force constants of an adsorbate by finite differences in our DFT code (82 atoms): 1,174 s on 16 vCPUs (Intel Xeon)."]}